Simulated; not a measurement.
{"formula": "Li2GeSeS2", "space_group": "Cmc2_1", "property": "refractive index and optical absorption", "method": {"name": "r²SCAN by independent particles, moved to HSE06's gap, without excitons, local fields, phonons or spin–orbit coupling", "program": "dft", "known_error": "In our tests on 54 crystals with direct gaps over 1.2 eV, it missed the refractive index measured below the gap by 3% on average, while Abbe numbers were about a quarter too high, and absorption near the edge was often only half the measured."}, "notes": ["The onsets share the error of HSE06's gap. In our tests on 150 semiconductors to which it gave 1 to 4 eV, HSE06 missed the measured gap by 0.3 eV on average, and was up to about 1 eV too narrow in ionic ones.", "Coordinates of k are in the reciprocal axes of the conventional cell.", "The remaining notes are on the crystal's structure and ground state.", "The gap in r²SCAN is typically 20 to 30% too narrow, by our tests."], "values": {"refractive_index_at_long_wavelengths": 2.19, "electronic_permittivity": 4.78, "refractive_index_at_589_nm": 2.29, "refractive_index_at_589_nm_by_polarisation": {"along a": 2.25, "along b": 2.27, "along c": 2.36}, "birefringence_at_long_wavelengths": 0.075, "birefringence_at_589_nm": 0.109, "abbe_number": 15, "onset_of_direct_absorption_at_1_per_μm_eV": 3.66, "onset_above_band_gap_eV": 0.44, "onset_of_direct_absorption_at_10_per_μm_eV": 3.85, "direct_absorption_at_589_nm_per_μm": 0, "efficiency_of_an_ideal_solar_cell_0.5_μm_thick_by_direct_absorption_percent": 0.8}, "structure": {"cell": {"a": 11.779, "b": 6.89, "c": 6.373}, "sites": [["Li", "8b", 0.1749, 0.147, 0], ["Ge", "4a", 0, 0.3264, 0.4666], ["Se", "4a", 0, 0.3407, 0.8505], ["S", "8b", 0.1569, 0.1846, 0.3755]], "relaxed_in": "r²SCAN", "starting_structure": "a calculated one, made by putting other elements into a structure from the Materials Project or the Crystallography Open Database and relaxing it with the learned potential PET-OMat"}, "ground_state": {"method": "r²SCAN", "program": "dft", "energy_above_hull_meV_per_atom": 0, "magnetic_order": "none"}, "notes_on_the_results": {"notes": ["Every transition is moved up by 0.71 eV, which makes the least direct gap 3.49 eV, as in HSE06. The band gap in HSE06 is 3.22 eV, and without phonons nothing is absorbed between the two.", "The transition across r²SCAN's least direct gap, at a point near k = (1, 0.28, 0.29), is weak: its Kane energy 2|p|²/m is 0.10 eV, as a mean over polarisations (0.30 along a, 0.00 along b and 0.00 along c). The first transition at that point whose mean Kane energy is 1 eV or more lies 2.12 eV higher.", "Some polarisation reaches 1 per μm at 3.52 eV, and at 3.79 eV all of them do, a spread of 0.27 eV. By axis, it is first reached at 3.52 eV along a, 3.79 eV along b and 3.69 eV along c.", "Up to 10 eV, the mean ε₂, smoothed by 0.1 eV, has 6 peaks, of which the lowest in energy and the most prominent are 4.6 at 4.3 eV, 6.7 at 6.0 eV, 9.3 at 7.0 eV and 6.4 at 9.3 eV."]}, "run_times": {"this_property": ["HSE06 single point with band energies (12 atoms, 36 k-points, bands at 5 k-points): 18 s on 16 vCPUs (AMD EPYC).", "r²SCAN single point with independent-particle optics (12 atoms, 72 k-points, 36-point k-mesh for the optics, 98 bands, k·p interpolation between the k-points): 45 s on 4 vCPUs (AMD EPYC).", "r²SCAN single point with independent-particle optics (12 atoms, 72 k-points, 1 k-point for the optics, 23 empty bands): 19 s on 4 vCPUs (Intel Xeon).", "Together these used 9.1 vCPU-minutes."]}}